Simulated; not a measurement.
{"formula": "Na2MnGe2Se6", "space_group": "I4/mcm", "property": "relaxed structure and ground state", "method": {"name": "LDA", "program": "dft", "in_general": "The crystal is relaxed with density functional theory in a plane-wave PAW code, using LDA, the local density approximation, with spin. DFT starts from a learned potential's guess (PET-MAD or PET-OMat) where that lies near the starting structure, and from the starting structure too where the guess goes far. A few collinear magnetic orders are tried wherever a moment survives, and the relaxation keeps the starting symmetry unless such an order lowers it. All this is at 0 K, for perfectly ordered crystals, without zero-point energy, spin–orbit coupling, a Hubbard U or long-range dispersion forces.", "caveats": ["Its PAW files were made for PBE, and in tests two programs' LDA formation energies typically differed by 0.01 eV per atom, and by 0.02 in oxides."]}, "structure": {"cell": {"a": 7.543, "c": 18.368}, "sites": [["Na", "8f", 0, 0, 0.1097], ["Mn", "4b", 0, 0.5, 0.25], ["Ge", "8g", 0, 0.5, 0.0863], ["Se", "8h", 0.1702, 0.6702, 0], ["Se", "16l", 0.1759, 0.6759, 0.3374]], "relaxed_in": "LDA", "starting_structure": "a measured one from the Crystallography Open Database", "before_relaxation": {"space_group": "I4/mcm", "cell": {"a": 7.772, "c": 19.077}, "sites": [["Na", "8f", 0, 0, 0.113], ["Mn", "4b", 0, 0.5, 0.25], ["Ge", "8g", 0, 0.5, 0.0842], ["Se", "8h", 0.1624, 0.6624, 0], ["Se", "16l", 0.1705, 0.6705, 0.3423]]}}, "values": {"volume_Å3_per_atom": 23.76, "density_g_per_cm3": 4.58, "formation_energy_eV_per_atom": -0.474, "band_gap_eV": 0.73, "least_direct_gap_eV": 0.76, "magnetic_order": "antiferromagnetic", "net_spin_moment_μB_per_formula_unit": 0.0, "largest_atomic_spin_moment_μB": 3.89}, "measured": ["Measured at 153 K: a = 7.772 Å and c = 19.077 Å (Zhou et al., Journal of Materials Chemistry C, 2016; COD 7235124). The relaxed volume is 9.3% smaller. In the measured cell, the relaxed fractional coordinates put every atom within 0.12 Å of its measured place."], "notes_on_the_results": {"notes": ["Relaxed Na₂MnGe₂Se₆: space group I4/mcm, 22 atoms in the primitive cell, 23.76 Å³ per atom, 4.58 g/cm³", "Neighbours: Na has 8 Se (4 at 2.95 and 4 at 3.45 Å). Mn has 4 Se at 2.47 Å [MnSe₄ tetrahedron, angles 99 to 115°]. Ge has 4 Se (2 at 2.34 and 2 at 2.41 Å) [GeSe₄ tetrahedron, angles 98 to 113°]. Se1 has 2 Ge at 2.41 Å (82° apart) and 4 Na at 3.45 Å. Se2 has 1 Ge at 2.34 Å, 1 Mn at 2.47 Å (Ge–Se–Mn 77°) and 2 Na at 2.95 Å. The shortest Mn–Ge distance is 3.01 Å, Ge–Ge 3.17 Å and Na–Ge 3.80 Å.", "DFT ends in this structure both from the starting structure and from a learned potential's guess.", "Formation energy: −0.474 eV per atom, from bcc Na (space group Im-3m), α-Mn (space group I-43m), Ge (space group Fd-3m) and trigonal Se (space group P3_121).", "Magnetism: antiferromagnetic, with no net moment. Spins are opposed in all of the Mn–Mn pairs at 5.33 Å and in none at 7.54 Å. The spins form alternating (100) layers, 3.8 Å apart. The moments within atomic spheres, whose radii are about 0.4 of each atom's shortest bond and so grow with it, are Mn ±3.89 μB.", "This is the lowest state found from seven collinear starts. On the structure relaxed from parallel spins, rougher runs with fewer k-points give the states these energies in meV per Mn, by the share of Mn–Mn pairs that are opposed: this order (all at 5.34 Å and none at 9.20 Å), −36; half at 5.34 Å and half at 9.20 Å, −24; none at 5.34 Å and all at 9.20 Å, −22; half at 5.34 Å and all at 9.20 Å, −22; parallel, 0. With each relaxed and with the full k-points, this state lies 36 meV per Mn below parallel spins. The list leaves out further states, from −21 up.", "Band gap (LDA): 0.73 eV, indirect. The least direct gap is 0.76 eV. That is in the zone of the magnetic cell, which is twice as large as the crystal's primitive cell and folds its bands."]}, "run_times": {"this_calculation": ["LDA single point, 11 runs (spin-polarised): from 20 s (22 atoms, 4×4×4 k-mesh, light settings) to 70 s (44 atoms, 16 k-points, light settings) on 4 vCPUs, summing to 8.5 min.", "LDA single point, 4 runs (44 atoms, spin-polarised): from 12 s (16 k-points, light settings) to 49 s (32 k-points, light settings) on 16 vCPUs, summing to 1.9 min.", "LDA relaxation, 3 runs (spin-polarised): from 18 s (22 atoms, 3×3×3 k-mesh, 7 steps) to 2.2 min (44 atoms, 16 k-points, 5 steps) on 16 vCPUs, summing to 2.8 min.", "LDA single point with band energies, 2 runs (44 atoms, 36 k-points, spin-polarised): 66 s (bands at 17 k-points) and 84 s (bands at 31 k-points) on 16 vCPUs (Intel Xeon).", "Together these used 2.5 vCPU-hours."]}}